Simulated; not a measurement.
{"formula": "Mn3Zr3S8", "space_group": "R-3m", "property": "plasma frequency and Fermi velocity", "method": {"name": "r²SCAN", "program": "The DFT code and BoltzTraP2 26.3.1", "known_error": "In our tests on 28 metals, its plasma frequencies missed the measured ones by 13% in the median and were mostly too high, most of all in the magnets Fe and FeSn, at 1.7 and 2.6 times the measured."}, "notes": ["BoltzTraP2 interpolated the bands from 85 irreducible k-points. The sums over the Fermi surface are at 300 K, without spin–orbit coupling. The plasma frequency is Drude's, unscreened. All electrons are taken to have one mean free path λ, which isn't calculated. Correlations that make electrons heavier are left out.", "These are the figures of the magnetic order that is given, and can change much with that order.", "The remaining notes are on the crystal's structure and ground state.", "Without a U, r²SCAN can turn an insulating sulfide or selenide with moments into a metal, as r²SCAN did GaV₄S₈ in our tests, though most such metals had no gap in HSE06 either.", "r²SCAN can give a metal moments that are too large, or that the real one lacks, and can choose the wrong order."], "values": {"plasma_frequency_eV": 2.28, "rms_fermi_velocity_1e5_m_per_s": 3.78, "resistivity_times_mean_free_path_1e-16_ohm_m2": 36.7, "lowest_plasma_frequency_eV": 1.45, "highest_plasma_frequency_eV": 2.59, "resistivity_times_mean_free_path_along_best_axis_1e-16_ohm_m2": 28.7, "resistivity_times_mean_free_path_along_worst_axis_1e-16_ohm_m2": 84.2, "spin_polarisation_of_current_percent": -16}, "structure": {"cell": {"a": 7.415, "c": 18.555}, "sites": [["Mn", "3a", 0, 0, 0], ["Mn", "6c", 0, 0, 0.3765], ["Zr", "9d", 0.5, 0, 0.5], ["S", "6c", 0, 0, 0.247], ["S", "18h", 0.1587, 0.8413, 0.0846]], "relaxed_in": "r²SCAN", "starting_structure": "a calculated one from the Alexandria database"}, "ground_state": {"method": "r²SCAN", "program": "dft", "energy_above_hull_meV_per_atom": 31, "magnetic_order": "ferrimagnetic"}, "notes_on_the_results": {"notes": ["The plasma frequency is 2.59 eV in the ab plane and 1.45 along c, with a root mean square of 2.28.", "The resistivity times λ is 28.7 × 10⁻¹⁶ Ω m² in the ab plane and 84.2 along c, with a harmonic mean of 36.7.", "The mean plasma frequency is 1.47 eV for the majority spin and 1.73 eV for the minority spin, which add in squares. In these sums the two spins have 0.13 and 0.16 states per eV and atom, with root-mean-square velocities of 3.68 and 3.85 × 10⁵ m/s. With one relaxation time, the current's spin polarisation is 16%, in favour of the minority spin."]}, "run_times": {"this_property": ["r²SCAN single point with band energies, 3 runs (14 atoms, 7×7×7 k-mesh, spin-polarised): from 16 s (bands at 40 k-points) to 47 s (bands at 320 k-points) on 16 vCPUs, summing to 85 s.", "BoltzTraP2, band interpolation and Boltzmann transport, 2 runs (14 atoms, 6 bands): 8 s (40 irreducible k-points) and 8 s (85 irreducible k-points) on 4 vCPUs (AMD EPYC).", "Together these used 24 vCPU-minutes."]}}